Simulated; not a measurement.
{"formula": "Y2Ni4ZnGa3", "space_group": "P-4m2", "property": "relaxed structure and formation energy", "method": {"name": "r²SCAN", "program": "dft", "known_error": "On magnetic metals in our tests, it missed measured formation enthalpies by 0.08 eV per atom and volumes by 2% on average. Its competing phases and elements may have used any of our builds. Put on one zero, their energies agreed within 0.13 meV per atom in nine of ten, but about one magnetic run in fifty ended in another state."}, "notes": ["A learned potential took the relaxation's first steps, and DFT finished it. No distortion of lower symmetry was looked for, except any that an order of spins or orbitals brings, so the crystal may be unstable against one.", "The hull is built from a list of measured and predicted phases of these elements, in the same method. Most of those were relaxed by a learned potential and then loosely by DFT, which in a few left the potential's cell as it was.", "In our tests the cohesive energies of 22 transition metals missed by 0.4 eV per atom on average, and a compound carries its elements' errors in proportion.", "The states at the Fermi level are averaged over about 0.1 eV.", "A label such as Ni1 counts that element's sites, in the structure's order.", "Our list of phases has no other structure of this formula, so none was compared."], "caution": "Some of these results are doubtful; see the notes after them.", "structure": {"cell": {"a": 3.97, "c": 10.113}, "sites": [["Y", "2g", 0, 0.5, 0.2496], ["Ni", "1a", 0, 0, 0], ["Ni", "1b", 0.5, 0.5, 0], ["Ni", "2g", 0, 0.5, 0.6381], ["Zn", "1c", 0.5, 0.5, 0.5], ["Ga", "1d", 0, 0, 0.5], ["Ga", "2g", 0, 0.5, 0.872]], "relaxed_in": "r²SCAN", "before_relaxation": {"source": "a calculated one from the Alexandria database", "space_group": "P-4m2", "cell": {"a": 4.025, "c": 10.128}, "sites": [["Y", "2g", 0, 0.5, 0.2477], ["Ni", "1a", 0, 0, 0], ["Ni", "1b", 0.5, 0.5, 0], ["Ni", "2g", 0, 0.5, 0.6381], ["Zn", "1c", 0.5, 0.5, 0.5], ["Ga", "1d", 0, 0, 0.5], ["Ga", "2g", 0, 0.5, 0.8724]]}}, "values": {"formation_energy_eV_per_atom": -0.542, "energy_above_hull_meV_per_atom": 30, "cohesive_energy_eV_per_atom": 4.23, "band_gap_eV": 0.0, "states_at_fermi_level_per_eV_per_atom": 0.62, "unenhanced_sommerfeld_coefficient_mJ_per_K2_per_mol_of_atoms": 1.47, "density_g_per_cm3": 7.16, "volume_Å3_per_atom": 15.94, "magnetic_order": "antiferromagnetic", "kind_of_order_is_decided_in_this_method": false, "net_moment_μB_per_formula_unit": 0.0, "dimensions_of_bonding": 3, "is_polar": false, "nearest_neighbours_Å": {"Ni–Ga": 2.37, "Ni–Zn": 2.43, "Y–Ni": 3.03}, "neighbours": {"Y": "8 Ni (4 at 3.03 and 4 at 3.21 Å), 6 Ga (4 at 3.06 and 2 at 3.22 Å) and 2 Zn at 3.22 Å", "Ni1 and Ni2": "4 Ga at 2.37 Å, 4 Ni at 2.81 Å and 4 Y at 3.21 Å [distorted cuboctahedron]", "Ni3": "3 Ga (1 at 2.37 and 2 at 2.43 Å), 2 Zn at 2.43 Å and 4 Y at 3.03 Å", "Zn": "4 Ni at 2.43 Å, 4 Ga at 2.81 Å and 4 Y at 3.22 Å [distorted cuboctahedron]", "Ga1": "4 Ni at 2.43 Å, 4 Zn at 2.81 Å and 4 Y at 3.22 Å [distorted cuboctahedron]", "Ga2": "5 Ni at 2.37 Å and 4 Y at 3.06 Å"}, "shortest_distances_of_other_pairs_Å": {"Ga–Ga": 3.82, "Y–Y": 3.97, "Zn–Zn": 3.97}, "lowest_mixture_of_other_formulas": [{"formula": "YNi3Ga2", "space_group": "P-62m", "share_of_atoms": 0.5, "formation_energy_eV_per_atom": -0.566, "structure_is_by_analogy": true}, {"formula": "YNiGa2", "space_group": "Cmmm", "share_of_atoms": 0.2, "formation_energy_eV_per_atom": -0.708, "structure_is_by_analogy": true}, {"formula": "YNi2Zn3", "space_group": "P6/mmm", "share_of_atoms": 0.2, "formation_energy_eV_per_atom": -0.407, "structure_is_by_analogy": true}, {"formula": "YNiGa", "space_group": "Pnma", "share_of_atoms": 0.1, "formation_energy_eV_per_atom": -0.658, "structure_is_from": "the Materials Project"}], "energy_above_that_mixture_meV_per_atom": 30}, "notes_on_the_results": {"notes": ["The formation energy is relative to hcp Y (ferromagnetic in r²SCAN, unlike the real metal; the moments lower that metal by about 40 meV per Y atom), ferromagnetic fcc Ni, hcp Zn and α-Ga.", "The YNi₃Ga₂ in the mixture lies 14 meV per atom below a measured form, which is in space group P6/mmm (COD 1523637).", "The YNiGa₂ in the mixture lies 14 meV per atom below a measured form, which is in space group Cmcm (COD 1523101).", "The magnetic order is undecided, since the lowest states are too close to rank with confidence. DFT often gives a metal weak moments that the real one lacks, so this one's may not be real."]}, "run_times": {"relaxation_and_ground_state": ["The learned potential PET-OMat, first guess at the structure, which DFT may not use (10 atoms): 13 s on 4 vCPUs (AMD EPYC).", "r²SCAN single point, 7 runs: from 13 s (10 atoms, 196 k-points, light settings) to 81 s (20 atoms, 98 k-points, spin-polarised, light settings) on 4 vCPUs (AMD EPYC), summing to 4.0 min.", "r²SCAN single point, 5 runs (spin-polarised): from 20 s (10 atoms, 588 k-points) to 49 s (20 atoms, 324 k-points) on 16 vCPUs, summing to 2.7 min.", "r²SCAN relaxation, 3 runs (spin-polarised): from 28 s (10 atoms, 256 k-points, 7 steps) to 69 s (20 atoms, 324 k-points, 6 steps) on 16 vCPUs (AMD EPYC), summing to 2.3 min.", "r²SCAN single point (10 atoms, 196 k-points, spin-polarised, light settings): 2.3 min on 4 vCPUs (AMD EPYC).", "r²SCAN single point, 3 runs (20 atoms, spin-polarised, light settings): from 94 s (128 k-points) to 1.9 min (100 k-points) on 16 vCPUs (AMD EPYC), summing to 5.2 min.", "r²SCAN single point with band energies (20 atoms, 324 k-points, bands at 96 k-points, spin-polarised): 51 s on 16 vCPUs (AMD EPYC).", "Together these used 3.4 vCPU-hours."]}}